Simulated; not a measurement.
{"series": "Se_i in monolayer WSe₂", "what_changes": "the biaxial strain", "about": "These values are gathered from the members' own records, and the series may have further members that aren't given here. A pair of members is compared in the methods that have both. The methods disagree on it if two put it in opposite orders, each by more than any stated margin, and it's otherwise too close to tell if one is within that margin. Signs are counted likewise. A percentage is null where the mean size is within the margin. Agreement between methods doesn't show that they're right.", "quantities": [{"quantity": "the neutral defect's formation energy, with every element from its own phase, in eV", "methods_and_checks": ["Plane-wave DFT, of single defects or pairs in free-standing monolayers, in cells of 72 to 252 sites at Γ, with no spin–orbit coupling. Each charge's lowest shape and spin was searched for, and charged cells are corrected to a lone defect. HSE06, r²SCAN+rVV10 and rev-vdW-DF2 are relaxed on their own lattices. The screened hybrid, whose exact exchange follows the sheet's screening, is a single point on HSE06's structure. X_Y is X on a site of Y, v a vacancy, ad an adatom and i an interstitial. The levels missed their lab check, by about 15% of the gap against 12 that were measured on substrates, and ordered those no better than chance. HSE06's type of doping was right in 24 of 26 cases. No formation energy was checked against a measurement."], "members": [{"member": "-2%", "note": "At the charge 0 the same atoms were 6.2 eV lower as another defect, in HSE06, which isn't counted.", "HSE06": 7.63, "r²SCAN+rVV10": 7.3, "rev-vdW-DF2": 6.9}, {"member": "0%", "note": "At the charge 0 the same atoms were 4.9 eV lower as another defect, in HSE06, which isn't counted.", "HSE06": 6.3, "r²SCAN+rVV10": 6.11, "rev-vdW-DF2": 5.81}, {"member": "+2%", "note": "At the charge 0 the same atoms were 3.6 eV lower as another defect, in HSE06, which isn't counted.", "HSE06": 5.04, "r²SCAN+rVV10": 4.96, "rev-vdW-DF2": 4.76}, {"member": "+4%", "note": "At the charge 0 the same atoms were 2.5 eV lower as another defect, in HSE06, which isn't counted.", "HSE06": 3.86, "r²SCAN+rVV10": 3.88, "rev-vdW-DF2": 3.76}], "agreement": {"margin": 0.1, "all methods": {"on_each_member's_sign": {"agree": 4, "disagree": 0}, "on_each_pair's_order": {"agree": 6, "disagree": 0}}, "r²SCAN+rVV10 against HSE06": {"on_each_member's_sign": {"agree": 4, "disagree": 0}, "on_each_pair's_order": {"agree": 6, "disagree": 0}, "mean_difference": -0.145, "mean_absolute_difference_as_percent_of_the_mean_size": 2.7, "mean_absolute_difference_in_changes_between_members_as_percent_of_their_mean_size": 9.2}, "rev-vdW-DF2 against HSE06": {"on_each_member's_sign": {"agree": 4, "disagree": 0}, "on_each_pair's_order": {"agree": 6, "disagree": 0}, "mean_difference": -0.4, "mean_absolute_difference_as_percent_of_the_mean_size": 7.0, "mean_absolute_difference_in_changes_between_members_as_percent_of_their_mean_size": 16.7}}}, {"quantity": "the (+1/0) level, in eV above the middle of each method's own gap", "methods_and_checks": ["Plane-wave DFT, of single defects or pairs in free-standing monolayers, in cells of 72 to 252 sites at Γ, with no spin–orbit coupling. Each charge's lowest shape and spin was searched for, and charged cells are corrected to a lone defect. HSE06, r²SCAN+rVV10 and rev-vdW-DF2 are relaxed on their own lattices. The screened hybrid, whose exact exchange follows the sheet's screening, is a single point on HSE06's structure. X_Y is X on a site of Y, v a vacancy, ad an adatom and i an interstitial. The levels missed their lab check, by about 15% of the gap against 12 that were measured on substrates, and ordered those no better than chance. HSE06's type of doping was right in 24 of 26 cases. No formation energy was checked against a measurement."], "members": [{"member": "-2%", "note": "HSE06's gap is 2.15 eV. At the charge +1 the same atoms were 0.8 eV lower as another defect, in r²SCAN+rVV10's rough search, which isn't counted. At the charge 0 the same atoms were 6.2 eV lower as another defect, in HSE06, which isn't counted. This interstitial is highly metastable, and pushes one of the host's atoms off its site at only some charges. Each form is the lowest that stayed inside the sheet, so its levels and its stable and mid-gap charges may join different centres, and depend on which forms count.", "HSE06": -0.27, "screened hybrid": -0.25, "r²SCAN+rVV10": -0.26, "rev-vdW-DF2": -0.31}, {"member": "0%", "note": "HSE06's gap is 2.08 eV. At the charge 0 the same atoms were 4.9 eV lower as another defect, in HSE06, which isn't counted.", "HSE06": -0.34, "screened hybrid": -0.29, "r²SCAN+rVV10": -0.27, "rev-vdW-DF2": -0.33}, {"member": "+2%", "note": "HSE06's gap is 1.79 eV. At the charge 0 the same atoms were 3.6 eV lower as another defect, in HSE06, which isn't counted.", "HSE06": -0.31, "screened hybrid": -0.26, "r²SCAN+rVV10": -0.22, "rev-vdW-DF2": -0.24}, {"member": "+4%", "note": "HSE06's gap is 1.49 eV. At the charge 0 the same atoms were 2.5 eV lower as another defect, in HSE06, which isn't counted.", "HSE06": -0.32, "screened hybrid": -0.27, "r²SCAN+rVV10": -0.26, "rev-vdW-DF2": -0.23}], "agreement": {"margin": 0.1, "all methods": {"on_each_member's_sign": {"agree": 4, "disagree": 0}, "on_each_pair's_order": {"agree": 0, "disagree": 0, "too_close_to_tell": 6}}, "screened hybrid against HSE06": {"on_each_member's_sign": {"agree": 4, "disagree": 0}, "on_each_pair's_order": {"agree": 0, "disagree": 0, "too_close_to_tell": 6}, "mean_difference": 0.0425, "mean_absolute_difference_as_percent_of_the_mean_size": 13.7, "mean_absolute_difference_in_changes_between_members_as_percent_of_their_mean_size": null}, "r²SCAN+rVV10 against HSE06": {"on_each_member's_sign": {"agree": 4, "disagree": 0}, "on_each_pair's_order": {"agree": 0, "disagree": 0, "too_close_to_tell": 6}, "mean_difference": 0.0575, "mean_absolute_difference_as_percent_of_the_mean_size": 18.5, "mean_absolute_difference_in_changes_between_members_as_percent_of_their_mean_size": null}, "rev-vdW-DF2 against HSE06": {"on_each_member's_sign": {"agree": 4, "disagree": 0}, "on_each_pair's_order": {"agree": 0, "disagree": 0, "too_close_to_tell": 6}, "mean_difference": 0.0325, "mean_absolute_difference_as_percent_of_the_mean_size": 16.9, "mean_absolute_difference_in_changes_between_members_as_percent_of_their_mean_size": null}}}, {"quantity": "the (0/-1) level, in eV above the middle of each method's own gap", "methods_and_checks": ["Plane-wave DFT, of single defects or pairs in free-standing monolayers, in cells of 72 to 252 sites at Γ, with no spin–orbit coupling. Each charge's lowest shape and spin was searched for, and charged cells are corrected to a lone defect. HSE06, r²SCAN+rVV10 and rev-vdW-DF2 are relaxed on their own lattices. The screened hybrid, whose exact exchange follows the sheet's screening, is a single point on HSE06's structure. X_Y is X on a site of Y, v a vacancy, ad an adatom and i an interstitial. The levels missed their lab check, by about 15% of the gap against 12 that were measured on substrates, and ordered those no better than chance. HSE06's type of doping was right in 24 of 26 cases. No formation energy was checked against a measurement."], "members": [{"member": "-2%", "note": "HSE06's gap is 2.15 eV. At the charge 0 the same atoms were 6.2 eV lower as another defect, in HSE06, which isn't counted. At the charge -1 the same atoms were 6.0 eV lower as another defect, in HSE06, which isn't counted. This interstitial is highly metastable, and pushes one of the host's atoms off its site at only some charges. Each form is the lowest that stayed inside the sheet, so its levels and its stable and mid-gap charges may join different centres, and depend on which forms count.", "HSE06": 0.92, "screened hybrid": 0.9, "r²SCAN+rVV10": 1.0, "rev-vdW-DF2": 1.08}, {"member": "0%", "note": "HSE06's gap is 2.08 eV. At the charge 0 the same atoms were 4.9 eV lower as another defect, in HSE06, which isn't counted. At the charge -1 the same atoms were 2.1 eV lower as another defect, in r²SCAN+rVV10's rough search, which isn't counted.", "HSE06": 0.8, "screened hybrid": 0.79, "r²SCAN+rVV10": 0.78, "rev-vdW-DF2": 0.76}, {"member": "+2%", "note": "HSE06's gap is 1.79 eV. At the charge 0 the same atoms were 3.6 eV lower as another defect, in HSE06, which isn't counted. At the charge -1 the same atoms were 1.7 eV lower as another defect, in r²SCAN+rVV10's rough search, which isn't counted.", "HSE06": 0.9, "screened hybrid": 0.94, "r²SCAN+rVV10": 0.88, "rev-vdW-DF2": 0.86}, {"member": "+4%", "note": "HSE06's gap is 1.49 eV. The defect overlaps its images, so this value depends on the cell's size. In r²SCAN+rVV10 it moves by +0.14 eV from Γ to the zone's boundary. At the charge 0 the same atoms were 2.5 eV lower as another defect, in HSE06, which isn't counted.", "HSE06": 0.84, "screened hybrid": 0.85, "r²SCAN+rVV10": 0.77}], "agreement": {"margin": 0.1, "all methods": {"on_each_member's_sign": {"agree": 4, "disagree": 0}, "on_each_pair's_order": {"agree": 1, "disagree": 0, "too_close_to_tell": 5}}, "screened hybrid against HSE06": {"on_each_member's_sign": {"agree": 4, "disagree": 0}, "on_each_pair's_order": {"agree": 1, "disagree": 0, "too_close_to_tell": 5}, "mean_difference": 0.005, "mean_absolute_difference_as_percent_of_the_mean_size": 2.3, "mean_absolute_difference_in_changes_between_members_as_percent_of_their_mean_size": null}, "r²SCAN+rVV10 against HSE06": {"on_each_member's_sign": {"agree": 4, "disagree": 0}, "on_each_pair's_order": {"agree": 1, "disagree": 0, "too_close_to_tell": 5}, "mean_difference": -0.0075, "mean_absolute_difference_as_percent_of_the_mean_size": 5.5, "mean_absolute_difference_in_changes_between_members_as_percent_of_their_mean_size": null}, "rev-vdW-DF2 against HSE06": {"on_each_member's_sign": {"agree": 3, "disagree": 0}, "on_each_pair's_order": {"agree": 1, "disagree": 0, "too_close_to_tell": 2}, "mean_difference": 0.0267, "mean_absolute_difference_as_percent_of_the_mean_size": 9.2, "mean_absolute_difference_in_changes_between_members_as_percent_of_their_mean_size": null}}}]}